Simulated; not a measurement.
{"formula": "Rb2Sc2HfTe6", "space_group": "C2/m", "property": "refractive index and optical absorption", "method": {"name": "r²SCAN+rVV10 by independent particles, moved to HSE06's gap, without excitons, local fields, phonons or spin–orbit coupling", "program": "dft", "known_error": "In our tests on 54 crystals with direct gaps over 1.2 eV, it missed the refractive index measured below the gap by 3% on average, while Abbe numbers were about a quarter too high, and absorption near the edge was often only half the measured."}, "notes": ["If p, d or f levels of Te form a band edge, spin–orbit coupling mixes them, which can shrink the spread between polarisations.", "The onsets share the error of HSE06's gap. In our tests on 150 semiconductors to which it gave 1 to 4 eV, HSE06 missed the measured gap by 0.3 eV on average, and was up to about 1 eV too narrow in ionic ones.", "The remaining notes are on the crystal's structure and ground state.", "Without spin–orbit coupling, a narrow gap in r²SCAN+rVV10 of a compound of Sb, Te, Hg or Tl can be too wide as well as too narrow.", "With spin–orbit coupling a gap in r²SCAN+rVV10 is usually too narrow, so it needn't be nearer the real one than the gap without."], "caution": "Some of these results are doubtful; see the notes after them.", "structure": {"cell": {"a": 7.226, "b": 12.522, "c": 8.974, "beta": 105.89}, "sites": [["Rb", "4g", 0, 0.1676, 0], ["Sc", "4h", 0, 0.3319, 0.5], ["Hf", "2c", 0, 0, 0.5], ["Te", "4i", 0.2674, 0, 0.3093], ["Te", "8j", 0.2318, 0.1629, 0.6922]], "relaxed_in": "r²SCAN+rVV10", "starting_structure": "a calculated one from the Alexandria database"}, "values": {"refractive_index_at_long_wavelengths": 2.77, "electronic_permittivity": 7.65, "refractive_index_at_589_nm": 3.44, "refractive_index_at_589_nm_by_polarisation": {"perpendicular to the ab plane": 2.8, "along a": 3.75, "along b": 3.75}, "birefringence_at_long_wavelengths": 0.416, "birefringence_at_589_nm": 0.956, "abbe_number": null, "onset_of_direct_absorption_at_1_per_μm_eV": 1.83, "onset_above_band_gap_eV": 0.66, "onset_of_direct_absorption_at_10_per_μm_eV": 1.91, "direct_absorption_at_589_nm_per_μm": 15, "efficiency_of_an_ideal_solar_cell_0.5_μm_thick_by_direct_absorption_percent": 14.8}, "ground_state": {"method": "r²SCAN+rVV10", "program": "dft", "energy_above_hull_meV_per_atom": 0, "magnetic_order": "none"}, "notes_on_the_results": {"notes": ["Every transition is moved up by 0.46 eV, which makes the least direct gap 1.83 eV, as in HSE06. The band gap in HSE06 is 1.17 eV, and without phonons nothing is absorbed between the two.", "The transition across r²SCAN+rVV10's least direct gap, at Γ, is allowed: its Kane energy 2|p|²/m is 2.59 eV, as a mean over polarisations. Several states lie at each end, and the Kane energy is summed over those at one end.", "Some polarisation reaches 1 per μm at 1.83 eV, and at 2.42 eV all of them do, a spread of 0.59 eV. The first polarisation lies along b and the last perpendicular to the ab plane, 90° apart.", "Up to 9 eV, the mean ε₂, smoothed by 0.1 eV, has peaks of 10 at 2.7 eV, 8.6 at 4.5 eV, 6.9 at 5.4 eV and 6.2 at 7.0 eV.", "Light of 589 nm lies above the direct gap, so the index there is the real part of a complex one, which we haven't tested and which can change fast with the wavelength. The mean index doesn't rise from 656 nm to 486, where it is 3.73 and 3.50, so it has no Abbe number.", "Sunlight (AM1.5G) offers 41.4 mA/cm² above the band gap of 1.17 eV, of which a film 500 nm thick on a mirror, with no reflection at its front, absorbs 18.8 by direct transitions. With only the radiative loss of a perfect absorber with that gap, a film's efficiency would be 14.8%. With so indirect a gap a real film also absorbs with a phonon's help, as silicon does, and could be far more efficient.", "Spin–orbit coupling, which is left out, narrows the least direct gap by 0.42 eV, and may move the onsets by as much. A solar cell's efficiency could be far from this one."]}, "run_times": {"this_property": ["HSE06 single point with band energies (11 atoms, 45 k-points, bands at 7 k-points): 46 s on 16 vCPUs (Intel Xeon).", "r²SCAN+rVV10 single point with independent-particle optics (11 atoms, 80 k-points, 163 bands, k·p interpolation between the k-points): 2.5 min on 4 vCPUs (Intel Xeon).", "r²SCAN+rVV10 single point with independent-particle optics (11 atoms, 80 k-points, 1 k-point for the optics, 34 empty bands): 72 s on 4 vCPUs (Intel Xeon).", "Together these used 27 vCPU-minutes."]}}